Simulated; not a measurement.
{"formula": "BaSr5Ag", "space_group": "P2_1/m", "property": "orbital make-up of the electronic states", "method": {"name": "r²SCAN, with Löwdin's projections of the states", "program": "our DFT code", "known_error": "In our tests on 61 crystals, our DFT code and VASP agreed within 0.05 eV on a centre and 1 point on a share nine times in ten, but another choice of orbitals often changes a share by 10 to 60% of itself, and typically moves a centre by 0.1 eV, or by 0.3 for an early metal's d and 0.7 for a metal's p."}, "notes": ["Our DFT code projects the states on free atoms' orbitals, made orthogonal by Löwdin's method, and our own script averages over energy, so counts and shares are approximate.", "A shell's centre is the mean energy of the middle 80% of its filled states, over all its element's atoms, and its marks are the means around their 10% and 90% points. Its count includes its share of the bonds, so a formally empty shell has one too.", "Energies are from the Fermi level, and states are counted down to −12 eV, or −17 for Ba 5p. A shell may have gaps between its marks, so its centre is a mean and needn't be a level. Weight in a distant band can pull a mark far out, and the centre too.", "Densities of states are of both spins, and are converged to about 5%, except beside narrow peaks and in dips. Those at the Fermi level are averaged over about 0.1 eV, so beside a steep edge they take in its tail.", "The rest of the states lies in shells that aren't named, such as most elements' outer s, or in no orbital, as between the atoms. Most metals' empty p shells aren't projected on, so their neighbours' counts and shares take in part of that weight.", "The empty d shells of Ba and Sr are projected on for the shares, and not for the counts.", "The d shells of Ba and Sr are wide enough to take in part of the neighbours' states, so their weight at the Fermi level can be too high.", "These states are calculated without spin–orbit coupling, which would split Ba 5p.", "The remaining notes are on the crystal's structure and ground state.", "r²SCAN can give a metal moments that are too large, or that the real one lacks, and can choose the wrong order."], "values": {"filled_shells": {"Ba 5p": {"electrons_per_atom": 6.0, "centre_eV": -14.6, "lower_mark_eV": -14.8, "upper_mark_eV": -14.5}, "Ag 4d": {"electrons_per_atom": 9.9, "centre_eV": -4.92, "lower_mark_eV": -5.0, "upper_mark_eV": -4.8}}, "mean_states_per_eV_per_atom_in_ranges_from_the_fermi_level": {"−1.5 to 0 eV": 0.78, "−0.3 to 0 eV": 0.89, "0 to 0.3 eV": 0.96, "0 to 1.5 eV": 1.33}, "shares_at_the_fermi_level_percent": {"Sr 4d": 60, "Ba 5d": 17, "the rest": 22}}, "structure": {"cell": {"a": 10.315, "b": 4.252, "c": 16.365, "beta": 94.92}, "sites": [["Ba", "2e", 0.0555, 0.25, 0.1169], ["Sr", "2e", 0.1256, 0.25, 0.3921], ["Sr", "2e", 0.2142, 0.25, 0.7478], ["Sr", "2e", 0.4225, 0.25, 0.2171], ["Sr", "2e", 0.6159, 0.25, 0.4338], ["Sr", "2e", 0.6728, 0.25, 0.023], ["Ag", "2e", 0.6227, 0.25, 0.6333]], "relaxed_in": "r²SCAN", "starting_structure": "a calculated one from the Alexandria database"}, "ground_state": {"method": "r²SCAN", "program": "our DFT code", "energy_above_hull_meV_per_atom": 56, "magnetic_order": "antiferromagnetic"}, "notes_on_the_results": {"notes": ["Within 1.5 eV of the Fermi level the density of states, per eV and atom and averaged over about 0.1 eV, is highest (1.74) at +1.15 eV. Within 1.5 eV of the Fermi level it is lowest (0.54) at the lower end of that range."]}, "run_times": {"this_property": ["Our DFT code, r²SCAN single point with density of states, with its SCF unconverged, 2 runs (28 atoms, 72 k-points, 256-point k-mesh for the density of states, spin-polarised): 11 to 17 min each on 16 vCPUs.", "Our DFT code, r²SCAN single point with density of states, 2 runs (28 atoms, 72 k-points, 256-point k-mesh for the density of states, spin-polarised): 25 to 28 min each on 32 vCPUs (Intel Xeon).", "Together these used 36 vCPU-hours.", "Of these, the runs added for the analysis of the shells (methods run: r²SCAN) used 18 vCPU-hours.", "Of these, the runs added for the analysis of the Fermi level (methods run: r²SCAN) used 18 vCPU-hours.", "A calculation may also rest on runs that weren't added for it."]}}